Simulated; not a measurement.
{"formula": "ZnMnRuO6", "space_group": "P4_2nm", "property": "altermagnetism and spin splitting", "method": {"name": "r²SCAN+U (U = 1.7 eV on Mn)", "program": "dft", "known_error": "Its classing of a given order agreed with a second analysis for all 137 antiferromagnets in our tests, so it is as sure as the calculated order and structure."}, "notes": ["The remaining notes are on the crystal's structure and ground state.", "r²SCAN+U can choose the wrong magnetic order, or give one to a crystal that really has none."], "caution": "The crystal's structure or ground state is in some doubt; see the notes after the results.", "values": {"is_altermagnet": false, "largest_spin_moment_within_a_sphere_μB": 2.57, "best_other_order_less_best_altermagnet_meV_per_magnetic_atom": -19}, "structure": {"cell": {"a": 4.513, "c": 8.928}, "sites": [["Zn", "2a", 0, 0, 0], ["Mn", "2a", 0, 0, 0.3342], ["Ru", "2a", 0, 0, 0.6697], ["O", "4c", 0.1863, 0.1863, 0.4986], ["O", "4c", 0.2074, 0.2074, 0.8232], ["O", "4c", 0.2037, 0.2037, 0.1744]], "relaxed_in": "r²SCAN+U (U = 1.7 eV on Mn)", "starting_structure": "a calculated one from the Alexandria database"}, "ground_state": {"method": "r²SCAN+U", "program": "dft", "energy_above_hull_meV_per_atom": 73, "magnetic_order": "antiferromagnetic"}, "notes_on_the_results": {"notes": ["In the calculated order, spins are opposed in all of the Mn–Ru pairs at 2.99 Å and in half at 3.51 Å. The real crystal's pattern can be another.", "It isn't an altermagnet, since a translation takes one spin's atoms to the other's, which makes the two spins' bands the same at every k-point. Of the orders that were searched, the best altermagnet lies 19 meV per Mn or Ru atom higher.", "The remaining notes are on the crystal's structure and ground state.", "The crystal has moments on Ru, which has no U, and in our tests on such compounds so narrow a gap in r²SCAN+U was typically a seventh of HSE06's.", "The ground state leaves out spin–orbit coupling, which is strong on Ru, and can change or remove the moments, and with them the order and any gap."]}}